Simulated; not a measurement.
{"formula": "Cs4EuSn3Se9", "space_group": "R3", "property": "Mössbauer parameters", "of": {"nucleus": "151Eu"}, "method": {"name": "r²SCAN+rVV10", "program": "dft", "known_error": "In our tests its isomer shifts missed 26 measured ones by 1.3 mm/s on average, of a range of 14."}, "notes": ["The parameters are for atoms at rest. Velocities are for the γ ray of 21.54 keV. The coupling is eQVzz, for the ground level's tabulated quadrupole moment Q of +903 mb (Stone, IAEA, INDC(NDS)-0833, 2021).", "The isomer shift is against EuF₃, from the density at the nucleus by a straight line that is fitted to the measured shifts of 26 sites. It spreads the shifts of Eu(II) about half as widely again as they are measured. For Eu(III) it has held only in oxides and a fluoride. Beside Cl and Br, r²SCAN left that ion partly divalent, and its shift 4 mm/s too low. We haven't compared this nucleus's calculated couplings with measured ones.", "Spin–orbit coupling is left out, which can move the gradients at and beside Eu and Sn. In our tests it moved some heavy elements' by next to nothing, and Bi's in Bi₂Se₃ by over half.", "The gradients are those of the magnetic state, whose order, uneven filling of the orbitals or slight distortion can give a site a gradient or an asymmetry that the structure's symmetry forbids.", "The remaining notes are on the crystal's structure and ground state.", "r²SCAN can make the volume of a compound of divalent Eu 5% too small.", "r²SCAN puts europium's filled 4f states too high, so the real gap may be much wider than r²SCAN's.", "The ground state's two gaps alone don't show whether spin–orbit coupling has inverted the bands.", "With spin–orbit coupling a gap in r²SCAN+rVV10 is usually too narrow, unless the bands are inverted, so it needn't be nearer the real one than the gap without.", "r²SCAN+rVV10 can choose the wrong magnetic order, or give one to a crystal that really has none."], "caution": "The crystal's structure or ground state is in some doubt; see the notes after the results.", "structure": {"cell": {"a": 14.451, "c": 9.72}, "sites": [["Cs", "3a", 0, 0, 0], ["Cs", "9b", 0.0026, 0.4408, 0.3189], ["Eu", "3a", 0, 0, 0.4645], ["Sn", "9b", 0.0163, 0.5742, 0.9165], ["Se", "9b", 0.0309, 0.595, 0.6532], ["Se", "9b", 0.0308, 0.1908, 0.2962], ["Se", "9b", 0.1705, 0.1166, 0.6835]], "relaxed_in": "r²SCAN+rVV10", "starting_structure": "a guess, made by putting other elements into another crystal's structure, and relaxing or resizing it with learned potentials"}, "values": {"sites": {"Eu": {"isomer_shift_mm_per_s": -10.7, "quadrupole_coupling_mm_per_s": -2.22, "Vzz_1e21_V_per_m2": -1.77, "asymmetry": 0, "Vzz_axis": "along c"}}}, "ground_state": {"method": "r²SCAN+rVV10", "program": "dft", "energy_above_hull_meV_per_atom": 0, "magnetic_order": "ferromagnetic", "kind_of_order_is_decided_in_this_method": false}, "notes_on_the_results": {"notes": ["No hyperfine field is given, since in our tests at Eu and Gd its contact part was 3 to 8 times the whole measured field.", "The remaining notes are on the crystal's structure and ground state.", "The magnetic order is undecided, since the lowest states are too close to rank with confidence. The spins lie 9.0 Å or more apart and hardly couple, so they would be paramagnetic at all but the lowest temperatures."]}, "run_times": {"this_property": ["r²SCAN+rVV10 single point with electric field gradients (17 atoms, 100 k-points, spin-polarised): 7.2 min on 16 vCPUs (Intel Xeon)."]}}